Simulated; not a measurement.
{"formula": "Ba(ClO3)2·H2O", "space_group": "C2/c", "property": "point defect", "of": {"defect": "Y on Ba's site"}, "method": {"name": "r²SCAN supercell at one k-point, searched from several starting structures in PBEsol, corrected for its size, and set against HSE06's band edges", "program": "VASP 6.6.1, with our DFT code for the band edges and the permittivity, and pydefect 0.10.1 for the correction"}, "notes": ["Charges from +1 to −3 were calculated, in a supercell of 96 atoms whose images lie 11.9 Å apart. There, at one mean-value k-point, away from Γ, VASP relaxed 21 defect structures with PBEsol, and then, with r²SCAN, the best at each charge that the defect held. A relaxation stops, often at its first step in the second functional, once it is predicted to gain under 4 meV more in the first or 8 meV in the second, and that gain is counted. One that runs out of steps may have up to 50 meV left. The size correction (after Kumagai and Oba) uses a static permittivity of 6.2 to 7.9 by axis.", "This Y has its usual valence at a charge of +1, so at −3 the last electrons may be trapped on the host's atoms beside it. Only the nearest neighbours are listed, so longer bonds may be left out.", "The remaining notes are on the crystal's structure and ground state.", "The gap in r²SCAN is typically 20 to 30% too narrow, by our tests."], "caution": "Some of these results are doubtful; see the notes after them.", "structure": {"cell": {"a": 12.572, "b": 7.858, "c": 8.922, "beta": 131.6}, "sites": [["Ba", "4e", 0, 0.1441, 0.25], ["H", "8f", 0.0419, 0.2715, 0.8651], ["Cl", "8f", 0.1953, 0.4755, 0.6928], ["O", "4e", 0, 0.8008, 0.25], ["O", "8f", 0.1153, 0.3605, 0.1191], ["O", "8f", 0.1523, 0.0174, 0.6364], ["O", "8f", 0.191, 0.4106, 0.5306]], "relaxed_in": "r²SCAN", "starting_structure": "a measured one from the Crystallography Open Database"}, "values": {"stable_charges": null, "transition_levels": null, "formation_energy_with_fermi_level_at_valence_band_top_eV": null, "formation_energy_with_fermi_level_in_mid_gap_eV": null}, "ground_state": {"method": "r²SCAN", "program": "our DFT code", "energy_above_hull_meV_per_atom": 97, "magnetic_order": "none"}, "notes_on_the_results": {"notes": ["The band edges are HSE06's, by our DFT code, 7.1 eV apart. Aligned by the mean electrostatic potential, HSE06's valence-band top lies 0.79 eV below r²SCAN's, and its conduction-band bottom 0.47 eV above r²SCAN's, whose gap is 5.84 eV with the supercell's settings. Unless it is said below, a deep level stays put while those edges move, so its depth changes by that edge's shift.", "The defect's levels aren't settled, since at a charge of −1 and −3 a run didn't finish or didn't settle.", "The study goes on without counting those runs of the defect, so none of the numbers below is settled. As the Fermi level rises through the gap, the defect's charge goes from +1 to 0, then −1, then −3. (+1/0) isn't settled: it comes out 3.08 eV above the valence-band top and 4.02 eV below the conduction-band bottom, but would move towards the trapped hole's level by as much as that one is too deep. The crossing (+1/−1) doesn't depend on that, and lies 3.38 eV above the valence-band top. (0/−1) lies 3.68 eV above the valence-band top and 3.42 eV below the conduction-band bottom: its hole traps itself on and around one Cl (one with 2 O neighbours). That comes from the closed shell's own orbital, counted from the band edge, which avoids the self-interaction that spreads such a carrier. This level moves with that edge, so HSE06's shift is no part of its depth. (−1/−3) lies 4.90 eV above the valence-band top and 2.20 eV below the conduction-band bottom. It takes more than one electron at once, but there the charge −2 lies 0.06 eV higher, so near that a negative U isn't shown.", "At a charge of +1, it has 8 O at 2.34 to 2.52 Å, where Ba had 11 O at 2.70 to 3.00 Å (of which 3 O are now 3.32 to 3.58 Å away), and lies 0.5 Å off the site. At a charge of −1, it has 6 O at 1.92 to 2.56 Å, where Ba had 11 O at 2.70 to 3.00 Å (of which 5 O are now 3.16 to 4.24 Å away), and lies 1.2 Å off the site. At a charge of −3, it has 5 O at 1.98 to 2.48 Å, where Ba had 11 O at 2.70 to 3.00 Å (of which 6 O are now 3.15 to 4.32 Å away), and lies 1.3 Å off the site, and 3 O atoms have moved 1.0 to 1.3 Å off their sites. At a charge of 0 the defect has the trapped hole. 38% of its orbital is on one Cl, with 48% in all on three O and 9% on one Y nearby. The Cl's 2 bonds to O, of 1.55 to 1.59 Å, shorten by 0.06 Å. The Cl moves 0.25 Å relative to those neighbours. Of the atoms that hold it, one Cl and one O close from 2.78 to 2.26 Å.", "Formation energy, not settled: 3.21 eV with the Fermi level in mid-gap (0.14 eV at the valence-band top and −4.61 eV at the conduction-band bottom), with chemical potentials, counted from the elements at 0 K, of −9.96 eV for Y and −6.97 eV for Ba, in equilibrium with solid BaCl₂ from the Materials Project, solid BaCl₂·2H₂O from the Materials Project, solid Y(OH)₃ from the Materials Project and solid Ba(OH)Cl·2H₂O from the Materials Project. By these energies the crystal can't form from Cl₂, H₂ and O₂ at 1000 K and 1 bar (−1.20 eV for Cl, −0.71 eV for H and −1.10 eV for O), so, of the growths that its competing phases allow, the one that needs the least of those gases is taken, whether or not it is the best. Where the energy is below zero, the defect would form until it had moved the Fermi level. These energies put the crystal 82 meV per atom above its competing phases of other formulas, so it is taken as level with them, which narrows the chemical potentials' range or fixes them.", "At a charge of 0 the defect can capture an electron from the conduction-band bottom, which frees 3.42 eV. Its luminescence isn't settled, since its levels aren't, so these numbers are only for information. The atoms then move, by 4.3 amu^½ Å in mass-weighted distance, and give 1.57 eV to phonons, so the emission peaks at 1.85 eV. Of that relaxation, 0.40 eV is the correction for the cell's size, mostly for the ions' polarisation beyond it. The motion and its forces are only those within the cell. By the forces that set off that motion, the phonons' mean energy is 73 meV, and so the Huang–Rhys factor is 22. That makes the band 0.80 eV wide at half its height in the cold, and 0.85 eV at 300 K. The two states' parabolas cross 0.54 eV up, which is the classical barrier to capture without light. Any error in HSE06's gap passes into these energies.", "At a charge of −1 and −3 at least one starting structure didn't settle, or rearranged the whole cell, and is left out."], "on_the_method": {"known_error": "Twenty donors' levels were 0.15 eV from measured ones on average, but the seven deeper than 0.1 eV were 0.4 off and the worst 1.4; formation energies were 0.5 eV off for Schottky and Frenkel pairs, nearly all in halides, and a like calculation of neutral oxygen vacancies was 0.8 eV off."}}, "run_times": {"this_property": ["Our DFT code, r²SCAN single point (24 atoms, 3×3×3 k-mesh): 10 s on 4 vCPUs (Intel Xeon).", "Our DFT code, HSE06 single point with band energies (24 atoms, 16 k-points, bands at 4 k-points): 65 s on 16 vCPUs (AMD EPYC).", "Our DFT code, r²SCAN single point with band energies (24 atoms, 60 k-points, bands at 4 k-points): 9 s on 16 vCPUs (Intel Xeon).", "Our DFT code, r²SCAN DFPT Γ-point phonons, permittivity and Born charges with their ground state (24 atoms, 3×3×3 k-mesh, further k-points of its own for the field's response): 28 s on 16 vCPUs (AMD EPYC).", "pydefect, finite-size charge corrections, 29 runs: 2 to 4 s each on 4 vCPUs, summing to 77 s.", "Its runs, timed or not, include those on the perfect crystal, and any on an element, but not those behind its hull of competing phases."]}}